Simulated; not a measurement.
{"formula": "C15H12FN3O2", "space_group": "P-1", "property": "effective masses", "method": {"name": "r²SCAN+rVV10 without spin–orbit coupling or phonons, as the bare bands' conductivity masses, averaged over each edge's carriers at 300 K", "program": "The DFT code and BoltzTraP2 26.3.1"}, "notes": ["A carrier's mass is the harmonic mean over directions.", "The distance to the next band is the least at one k-point, among the states within 0.1 eV of the edge.", "A density-of-states mass gives the effective density of states at 300 K, and can lie under the conductivity mass where a band isn't parabolic.", "Values are capped at 50 mₑ. A heavier mass is only rough, and the interpolation's noise can make it far too light.", "Coordinates of k are in the reciprocal axes of the conventional cell.", "The remaining notes are on the crystal's structure and ground state.", "In a crystal of molecules, the gap in r²SCAN+rVV10 was typically 35 to 45% narrower than by G₀W₀ in our tests."], "caution": "Some of these results are doubtful; see the notes after them.", "values": {"electron_mass_mₑ": 5.3, "electron_masses_by_direction_mₑ": {"along b": 1.9, "at 11° from [101]": 47, "at 29° from the normal to the bc plane": "over 50"}, "electron_density_of_states_mass_mₑ": 7.6, "effective_density_of_conduction_states_at_300_K_per_cm3": 5.3e+20, "conduction_bottom_at": "near k = (0.23, 0, −0.34)", "distance_to_the_next_conduction_band_eV": 0.05, "hole_mass_mₑ": 13, "hole_masses_by_direction_mₑ": {"at 5° from a": 5.0, "along b": 34, "normal to the ab plane": "over 50"}, "hole_density_of_states_mass_mₑ": 8.2, "effective_density_of_valence_states_at_300_K_per_cm3": 5.9e+20, "valence_top_at": "zone-boundary point k = (0, 0.5, 0)", "distance_to_the_next_valence_band_eV": 0.09}, "structure": {"cell": {"a": 6.167, "b": 7.413, "c": 14.251, "alpha": 79.94, "beta": 84.9, "gamma": 86.43}, "sites": [["C", "2i", 0.0161, 0.3028, 0.1059], ["C", "2i", 0.0376, 0.6991, 0.7977], ["C", "2i", 0.1174, 0.2331, 0.2661], ["C", "2i", 0.1211, 0.332, 0.6442], ["C", "2i", 0.2199, 0.2456, 0.0699], ["C", "2i", 0.2446, 0.1523, 0.6442], ["C", "2i", 0.2727, 0.7096, 0.1377], ["C", "2i", 0.2977, 0.9006, 0.5667], ["C", "2i", 0.3221, 0.1667, 0.2332], ["C", "2i", 0.3722, 0.1772, 0.1347], ["C", "2i", 0.4052, 0.0851, 0.7076], ["C", "2i", 0.4387, 0.3464, 0.3876], ["C", "2i", 0.453, 0.194, 0.7805], ["C", "2i", 0.4666, 0.8258, 0.6264], ["C", "2i", 0.4819, 0.0827, 0.301], ["H", "2i", 0.1079, 0.3996, 0.5704], ["H", "2i", -0.0444, 0.3088, 0.6766], ["H", "2i", 0.0772, 0.2277, 0.3421], ["H", "2i", 0.0936, 0.8647, 0.4682], ["H", "2i", 0.0958, 0.7097, 0.1454], ["H", "2i", 0.1978, 0.6478, 0.7745], ["H", "2i", 0.196, 0.4211, 0.6834], ["H", "2i", 0.2568, 0.2561, -0.0067], ["H", "2i", 0.3051, 0.6961, 0.484], ["H", "2i", 0.3288, 0.7923, 0.0699], ["H", "2i", 0.3448, 0.5707, 0.1418], ["H", "2i", 0.5334, 0.1317, 0.1084], ["O", "2i", 0.3148, 0.2636, 0.8312], ["O", "2i", 0.3334, 0.7918, 0.2153], ["N", "2i", 0.1933, 0.0612, 0.5772], ["N", "2i", 0.2324, 0.8145, 0.5002], ["N", "2i", 0.375, 0.4874, 0.4063], ["F", "2i", 0.1372, 0.6357, 0.9552]], "relaxed_in": "r²SCAN+rVV10", "starting_structure": "a measured one from the Crystallography Open Database"}, "ground_state": {"method": "r²SCAN+rVV10", "program": "dft", "energy_above_hull_meV_per_atom": 256, "magnetic_order": "none"}, "notes_on_the_results": {"notes": ["Electrons, whose edge lies at a point near k = (0.23, 0, −0.34): 1.85 mₑ along b, 46.9 at 11° from [101] and 260 at 29° from the normal to the bc plane, with a harmonic mean of 5.31. Their density-of-states mass, with all bands and valleys, is 7.60 mₑ. At the edge's own wavevector, the next band lies 0.10 eV higher. Among the states within 0.1 eV of the edge, that vertical distance falls to about 0.05 eV.", "Holes, whose edge lies at the zone-boundary point k = (0, 0.5, 0): 5.03 mₑ at 5° from a, 34.1 along b and 530 normal to the ab plane, with a harmonic mean of 13.0. Their density-of-states mass, with all bands and valleys, is 8.17 mₑ. At the edge's own wavevector, the next band lies 0.33 eV lower. Among the states within 0.1 eV of the edge, that vertical distance falls to about 0.09 eV.", "HSE06 puts the conduction bottom at Γ, so the electrons' masses may differ from these.", "The remaining notes are on the crystal's structure and ground state.", "Its volume ends 8% smaller than in the measured structure from which it began. The calculation leaves out thermal and zero-point expansion."], "on_the_method": {"known_error": "We have no test on crystals of molecules or on bands as narrow as its electrons' and holes', whose masses depend strongly on the functional, and whose real carriers often hop as small polarons."}}, "run_times": {"this_property": ["r²SCAN+rVV10 single point with band energies, 5 runs (66 atoms, 18 k-points): from 8 s (bands at 1 k-point) to 41 s (bands at 301 k-points) on 16 vCPUs, summing to 2.6 min.", "BoltzTraP2, band interpolation and Boltzmann transport (66 atoms, 5 bands, 311 irreducible k-points): 2 s on 4 vCPUs (AMD EPYC).", "Together these used 42 vCPU-minutes."]}}